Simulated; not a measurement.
{"formula": "C14H12Fe2N2O6", "space_group": "P2_1/c", "property": "Mössbauer parameters", "of": {"nucleus": "57Fe"}, "method": {"name": "r²SCAN+rVV10", "program": "dft", "known_error": "In our tests its isomer shifts missed 37 measured ones by 0.07 mm/s on average, and its splittings were typically a quarter off, but far more in FeSi, FeP and FeSe and where d orbitals are nearly degenerate."}, "notes": ["The parameters are for atoms at rest. Velocities are for the γ ray of 14.41 keV. The splitting has the sign of eQVzz, for the excited level's tabulated quadrupole moment Q of +160 mb (Stone, IAEA, INDC(NDS)-0833, 2021).", "The isomer shift is against α-iron, at room temperature, from the density at the nucleus by a straight line that is fitted to the measured shifts of 37 sites.", "The remaining notes are on the crystal's structure and ground state.", "In a crystal of molecules, the gap in r²SCAN+rVV10 was typically 35 to 45% narrower than by G₀W₀ in our tests."], "values": {"sites": {"Fe": {"isomer_shift_mm_per_s": -0.2, "quadrupole_splitting_mm_per_s": 1.91, "Vzz_1e21_V_per_m2": 11.2, "asymmetry": 0.38, "Vzz_axis": "towards a neighbouring C"}}}, "structure": {"cell": {"a": 6.933, "b": 13.381, "c": 10.131, "beta": 124.08}, "sites": [["N", "4e", 0.0414, 0.0479, 0.4981], ["H", "4e", 0.0511, 0.669, 0.1455], ["H", "4e", 0.1753, 0.0099, 0.2643], ["H", "4e", 0.1911, 0.0511, 0.1051], ["H", "4e", 0.2362, 0.1362, 0.252], ["H", "4e", 0.4361, 0.5916, 0.3576], ["H", "4e", 0.3874, 0.552, 0.0436], ["Fe", "4e", 0.3382, 0.0883, 0.6999], ["C", "4e", 0.1079, 0.5972, 0.1292], ["C", "4e", 0.1619, 0.1429, 0.7579], ["C", "4e", 0.2688, 0.0593, 0.2326], ["C", "4e", 0.3427, 0.5616, 0.2379], ["C", "4e", 0.4175, 0.1732, 0.6051], ["C", "4e", 0.4028, 0.6153, 0.6177], ["C", "4e", 0.4745, 0.5384, 0.1706], ["O", "4e", 0.0409, 0.1754, 0.7913], ["O", "4e", 0.2302, 0.6352, 0.5005], ["O", "4e", 0.4839, 0.226, 0.5491]], "relaxed_in": "r²SCAN+rVV10", "starting_structure": "a measured one from the Crystallography Open Database"}, "ground_state": {"method": "r²SCAN+rVV10", "program": "dft", "energy_above_hull_meV_per_atom": 323, "magnetic_order": "none"}, "notes_on_the_results": {"notes": ["By Löwdin's projections, Fe's d orbitals hold 6.84 electrons, and dxy + dx²−y² − (dxz + dyz)/2 − dz² is +0.36, with z along the axis of Vzz. These counts move charge from anions to cations, so they compare only between sites with like neighbours, and to about 0.03 electron. A positive imbalance makes Vzz more positive, but uneven p orbitals, which aren't counted, often outweigh it.", "The remaining notes are on the crystal's structure and ground state.", "Its volume ends 9% smaller and its cell's c ends 6% shorter than in the measured structure from which it began. The calculation leaves out thermal and zero-point expansion."]}, "run_times": {"this_property": ["r²SCAN+rVV10 single point with electric field gradients (72 atoms, 60 k-points): 29 s on 16 vCPUs (AMD EPYC).", "r²SCAN+rVV10 single point (72 atoms, 60 k-points): 98 s on 16 vCPUs (Intel Xeon).", "Together these used 34 vCPU-minutes."]}}